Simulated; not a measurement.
{"formula": "Pd14PtCu", "space_group": "Amm2", "property": "Bader charges", "method": {"name": "r²SCAN, with Bader's analysis of the density", "program": "our DFT code", "known_error": "In our tests on over 100 crystals, our DFT code's and VASP's mean charges of an element differed by 0.01 e in the median, and by about 0.3 e at most, in perchlorates, where our DFT code's match a calculation with all the electrons."}, "notes": ["A Bader charge is not an oxidation state: in a salt it's usually smaller, and in an alloy it also counts how the atoms share the space.", "Our own script averages the atoms' charges, and gives any maximum of the density on a bond between two like atoms of a non-metal or metalloid to those atoms.", "Electrons between the atoms, as in an electride, count as an atom's unless the density has a maximum there.", "The values leave out spin–orbit coupling.", "The remaining notes are on the crystal's structure and ground state.", "The magnetic orders were compared without spin–orbit coupling, which is strong on Pt, and can change which is lowest."], "caution": "The crystal's structure or ground state is in some doubt; see the notes after the results.", "values": {"mean_charges_e": {"Pd": -0.01, "Pt": -0.28, "Cu": 0.35}, "mean_basin_volumes_Å3": {"Pd": 14.9, "Pt": 17.1, "Cu": 11.2}}, "structure": {"cell": {"a": 9.052, "b": 5.496, "c": 9.531}, "sites": [["Pd", "2a", 0, 0, 0.0001], ["Pd", "2a", 0, 0, 0.5], ["Pd", "4c", 0.25, 0, 0.167], ["Pd", "4c", 0.2522, 0, 0.668], ["Pd", "4d", 0, 0.2494, 0.7505], ["Pd", "4e", 0.5, 0.2498, 0.0844], ["Pd", "8f", 0.2543, 0.2483, 0.916], ["Pt", "2b", 0.5, 0, 0.3328], ["Cu", "2b", 0.5, 0, 0.8333]], "relaxed_in": "r²SCAN", "starting_structure": "a calculated one from the Alexandria database"}, "ground_state": {"method": "r²SCAN", "program": "our DFT code", "energy_above_hull_meV_per_atom": 20, "magnetic_order": "ferromagnetic"}, "notes_on_the_results": {"notes": ["The remaining notes are on the crystal's structure and ground state.", "DFT often gives a metal weak moments that the real one lacks, so this one's may not be real."]}, "run_times": {"this_property": ["Our DFT code, r²SCAN single point with Bader charges (16 atoms, 1,008 k-points, spin-polarised): 3.0 min on 16 vCPUs (AMD EPYC)."]}}